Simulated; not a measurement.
{"formula": "Ba3CrSn2O9", "space_group": "C2/m", "property": "magnetic ground state among collinear orders", "method": {"name": "r²SCAN+U (U = 1 eV on Cr)", "program": "dft", "known_error": "On oxides and halides with a U in our tests, it told rightly whether a magnet has a net moment or is an antiferromagnet in 158 of 184, missed measured ordered moments by 0.3 μB on average, and gave an order to 10 of 11 that really have none. Its competing phases and elements may have used one too. Put on one zero, their energies agreed within 0.13 meV per atom in nine of ten, but about one magnetic run in fifty ended in another state."}, "notes": ["The moments are spins alone, and a site's is that within a sphere whose radius is about 0.4 of its atom's shortest bond.", "The values with spin–orbit coupling rest on a further run, with no atom moved and the spins started along c. All the others leave it out.", "With a U, an order of the d orbitals can distort a crystal far more than it really does."], "caution": "Some of these results are doubtful; see the notes after them.", "values": {"magnetic_order": "antiferromagnetic", "kind_of_order_is_decided_in_this_method": true, "net_moment_μB_per_formula_unit": 0.0, "site_moments_μB": {"Cr": [1.74, -1.74]}, "with_spin_orbit": {"sizes_of_spin_moments_μB": {"Cr": 1.74}}, "without_it_on_the_same_k_points": {"sizes_of_spin_moments_μB": {"Cr": 1.74}}, "list_of_orders": [{"order": "the ground state's order (spins opposed in none of the Cr–Cr pairs at 5.72 Å, all at 5.76 Å and none at 7.04 Å)", "energy_meV_per_magnetic_atom": -1.3}, {"order": "spins opposed in none of the Cr–Cr pairs at 5.72 Å, all at 5.76 Å and all at 7.04 Å", "energy_meV_per_magnetic_atom": -1.2}, {"order": "spins opposed in all of the Cr–Cr pairs at 5.72 Å, half at 5.76 Å and none at 7.04 Å", "energy_meV_per_magnetic_atom": -0.6}, {"order": "spins opposed in all of the Cr–Cr pairs at 5.72 Å, half at 5.76 Å and all at 7.04 Å", "energy_meV_per_magnetic_atom": -0.6}, {"order": "parallel spins", "energy_meV_per_magnetic_atom": 0}]}, "structure": {"cell": {"a": 9.989, "b": 5.724, "c": 7.039, "beta": 90.59}, "sites": [["Ba", "2a", 0, 0, 0], ["Ba", "4i", 0.3322, 0, 0.6633], ["Cr", "2c", 0, 0, 0.5], ["Sn", "4i", 0.3335, 0, 0.1722], ["O", "2b", 0, 0.5, 0], ["O", "4e", 0.25, 0.25, 0], ["O", "4i", 0.1665, 0, 0.3399], ["O", "8j", 0.0775, 0.2393, 0.6597]], "relaxed_in": "r²SCAN+U (U = 1 eV on Cr)", "starting_structure": "a calculated one, made by putting other elements into a structure from the Materials Project or the Crystallography Open Database and relaxing it with the learned potential PET-OMat"}, "ground_state": {"method": "r²SCAN+U", "program": "dft", "energy_above_hull_meV_per_atom": 55}, "notes_on_the_results": {"notes": ["By their coarse meshes of k-points, the list's energies can be several meV off.", "The crystal's relaxation began in space group P-3m1 with 15 atoms in the primitive cell, and didn't keep that symmetry.", "Spins are parallel out to 5.72 Å, and opposed in all of the Cr–Cr pairs at 5.76 Å and in none at 7.04 Å. The spins form alternating (100) layers, 5.0 Å apart.", "This is the lowest state found from seven collinear starts. The list's distances and energies, per Cr, are from rougher runs with fewer k-points, on the structure relaxed from parallel spins. With the full k-points, and relaxed only where that promised a gain, this state lies 1.4 meV per Cr below parallel spins. Relaxing this order promised next to no gain, so its structure is the one to which the parallel start relaxed. The list leaves out further states, from +0.2 up.", "The electrons with a U may settle in several states, and this is the lowest that a search found in this cell. The orbitals with a U have less symmetry than the starting structure, and the atoms were free to follow. A run that starts from free atoms' orbitals, with high parallel spins, ends instead in a metal. That lies 8 meV per atom above the lowest state that a search of the orbitals finds, with both on a starting guess that a learned potential had relaxed and DFT hadn't.", "In our tests on oxides of tetravalent or pentavalent Cr, so narrow a gap in r²SCAN with a U was typically a quarter of HSE06's. So it may be several times too narrow, though the only one that we could set against measurement was too wide."]}}